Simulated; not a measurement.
{"formula": "FeIrO4", "space_group": "P2/c", "property": "orbital make-up of the electronic states", "method": {"name": "r²SCAN+U (U = 2.5 eV on Fe), with Löwdin's projections of the states", "program": "our DFT code", "known_error": "In our tests on eleven compounds of Cr to Ni, VASP's U, which acts on other orbitals than our DFT code's, gave the d states 1 to 9 points more of the valence edge, in one made the lowest empty state another band's, and moved the d states' centre up by up to 0.4 eV and the anion's p down by up to 0.6 in the five where those were compared, while another choice of orbitals often changes a share by 10 to 60% of itself."}, "notes": ["Our DFT code projects the states on free atoms' orbitals, made orthogonal by Löwdin's method, and our own script averages over energy, so counts and shares are approximate.", "A shell's centre is the mean energy of the middle 80% of its filled states, over all its element's atoms, and its marks are the means around their 10% and 90% points. Its count includes its share of the bonds, so a formally empty shell has one too.", "What a shell has below the lowest energy that is counted, as in the 2s bands of N, O and F, is left out, so its count can be short.", "Energies are from the Fermi level, and states are counted down to −12 eV. A shell may have gaps between its marks, so its centre is a mean and needn't be a level. Weight in a distant band can pull a mark far out, and the centre too.", "The U lowers the filled states of the shell that it acts on and raises the empty ones, so these figures depend on its size.", "Densities of states are of both spins, and are converged to about 5%, except beside narrow peaks and in dips. Those at the Fermi level are averaged over about 0.1 eV, so beside a steep edge they take in its tail.", "The rest of the states lies in shells that aren't named, such as most elements' outer s, or in no orbital, as between the atoms. Most metals' empty p shells aren't projected on, so their neighbours' counts and shares take in part of that weight.", "These states are calculated without spin–orbit coupling, which would split Ir 5d.", "The remaining notes are on the crystal's structure and ground state.", "The magnetic orders were compared without spin–orbit coupling, which is strong on Ir, and can change which is lowest.", "r²SCAN+U can choose the wrong magnetic order, or give one to a crystal that really has none."], "caution": "The crystal's structure or ground state is in some doubt; see the notes after the results.", "values": {"filled_shells": {"Fe 3d": {"electrons_per_atom": 5.6, "centre_eV": -6.6, "lower_mark_eV": -8.3, "upper_mark_eV": -2.6}, "Ir 5d": {"electrons_per_atom": 6.4, "centre_eV": -4.35, "lower_mark_eV": -7.9, "upper_mark_eV": -0.5}, "O 2p": {"electrons_per_atom": 4.9, "centre_eV": -4.44, "lower_mark_eV": -7.8, "upper_mark_eV": -1.5}}, "states_at_the_fermi_level_per_eV_per_atom": 0.38, "mean_states_per_eV_per_atom_in_ranges_from_the_fermi_level": {"−1.5 to 0 eV": 0.45, "−0.3 to 0 eV": 0.45, "0 to 0.3 eV": 0.34, "0 to 1.5 eV": 0.33}, "shares_at_the_fermi_level_percent": {"Ir 5d": 48, "O 2p": 47, "Fe 3d": 2, "the rest": 3}, "states_at_the_fermi_level_per_eV_per_atom_of_its_element": {"Fe 3d": 0.054, "Ir 5d": 1.1, "O 2p": 0.27}}, "structure": {"cell": {"a": 4.417, "b": 5.582, "c": 5.087, "beta": 91.49}, "sites": [["Fe", "2e", 0, 0.1484, 0.25], ["Ir", "2f", 0.5, 0.6513, 0.25], ["O", "4g", 0.2361, 0.1185, 0.5851], ["O", "4g", 0.2702, 0.388, 0.0751]], "relaxed_in": "r²SCAN+U (U = 2.5 eV on Fe)", "starting_structure": "a calculated one from the Open Quantum Materials Database"}, "ground_state": {"method": "r²SCAN+U", "program": "our DFT code", "energy_above_hull_meV_per_atom": 56, "magnetic_order": "ferrimagnetic"}, "notes_on_the_results": {"notes": ["Within 1.5 eV of the Fermi level the density of states, per eV and atom and averaged over about 0.1 eV, is highest (0.58) at −1.45 eV. Within 1.5 eV of the Fermi level it is lowest (0.14) at +1.05 eV.", "The remaining notes are on the crystal's structure and ground state.", "Another structure of this formula, one from Alexandria in space group I4_1md, lies 48 meV per atom below the crystal.", "The electrons with a U may settle in several states, and this is the lowest that a search found in this cell.", "The crystal comes out as a metal with its U, which suits insulators: a U favours moments, and an order of charges or orbitals that would open a gap can be missed."]}, "run_times": {"this_property": ["Our DFT code, r²SCAN+U single point with density of states (12 atoms, 392 k-points, 2,340-point k-mesh for the density of states, spin-polarised): 63 s on 16 vCPUs (AMD EPYC)."]}}